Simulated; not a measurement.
{"formula": "BaZn2Si2O7", "space_group": "Cmcm", "property": "point defect", "of": {"defect": "interstitial H"}, "method": {"name": "HSE06 supercell at one k-point, with the atoms held where r²SCAN left them after a search in PBEsol, and corrected for its size", "program": "VASP 6.6.1, with our DFT code for the band gap and the permittivities, and pydefect 0.10.1 for the correction", "known_error": "Hydrogen's levels were 0.09 eV from measured ones on average in eight semiconductors, though in wide gaps it came out deep where a shallow state is also seen."}, "notes": ["Charges from +1 to −1 were calculated, in a supercell of 72 atoms whose images lie 10.1 Å apart. There, at one mean-value k-point, away from Γ, VASP relaxed eleven defect structures with PBEsol, and then, with r²SCAN, the best at each charge that the defect held. A relaxation stops, often at its first step in the second functional, once it is predicted to gain under 4 meV more in the first or 8 meV in the second, and that gain is counted. One that runs out of steps may have up to 50 meV left. The size correction (after Kumagai and Oba) uses a static permittivity of 8.1 to 10.4 by axis.", "Only its likeliest places were calculated, so a lower one may have been missed. Only the nearest neighbours are listed, so longer bonds may be left out.", "The remaining notes are on the crystal's structure and ground state.", "The gap in r²SCAN is typically 20 to 30% too narrow, by our tests."], "caution": "Some of these results are doubtful; see the notes after them.", "structure": {"cell": {"a": 12.96, "b": 7.838, "c": 6.625}, "sites": [["Ba", "4c", 0, 0.2335, 0.25], ["Zn", "8e", 0.2747, 0, 0], ["Si", "8g", 0.1187, 0.7962, 0.25], ["O", "4c", 0, 0.881, 0.25], ["O", "8g", 0.1929, 0.9663, 0.25], ["O", "16h", 0.1317, 0.3104, 0.5445]], "relaxed_in": "r²SCAN", "starting_structure": "a calculated one from the Materials Project"}, "values": {"host_band_gap_eV": 5.27, "stable_charges": [1, -1], "transition_levels": [{"charges": "+1/-1", "above_valence_band_eV": 4.15, "below_conduction_band_eV": 1.12}]}, "ground_state": {"method": "r²SCAN", "program": "our DFT code", "energy_above_hull_meV_per_atom": 0, "magnetic_order": "none"}, "notes_on_the_results": {"notes": ["VASP then ran HSE06 on four of the defect's structures and on the perfect cell, with the atoms held. Those are the states that were stable in r²SCAN or might become so, and the hybrid hasn't tested any other charge. The valence-band top is the perfect cell's highest level, moved by r²SCAN's step from its k-point to the true top, and the gap of 5.3 eV is HSE06's by our DFT code.", "As the Fermi level rises through the gap, the defect's charge goes from +1 to −1. (+1/−1) lies 4.15 eV above the valence-band top and 1.12 eV below the conduction-band bottom. It takes more than one electron at once (negative U), and there the charge 0 lies 1.05 eV higher by a hydrogen-like estimate.", "Counting from the valence-band top, the study from r²SCAN's energies, in the same gap, has (+1/−1) at 4.03 eV.", "At a charge of +1, it has 1 O at 1.05 Å. At a charge of −1, it has 1 Si at 1.63 Å.", "HSE06 often makes so wide a gap too narrow, by a few tenths of an eV or, in the widest, by over 2 eV, so levels may lie further from one edge or both than is given, and one just inside the true gap may be missed.", "The remaining notes are on the crystal's structure and ground state.", "The crystal's relaxation began in space group Cmc2_1 with 24 atoms in the primitive cell, and ended within 0.03 Å of the higher symmetry of space group Cmcm."]}, "run_times": {"this_property": ["Our DFT code, r²SCAN single point (24 atoms, 36 k-points): 12 s on 4 vCPUs (AMD EPYC).", "Our DFT code, HSE06 single point with band energies (24 atoms, 3×3×3 k-mesh, bands at 1 k-point): 62 s on 16 vCPUs (AMD EPYC).", "Our DFT code, r²SCAN single point with band energies (24 atoms, 64 k-points, bands at 4 k-points): 19 s on 4 vCPUs (AMD EPYC).", "Our DFT code, r²SCAN DFPT Γ-point phonons, permittivity and Born charges with their ground state (24 atoms, 36 k-points, further k-points of its own for the field's response): 44 s on 16 vCPUs (AMD EPYC).", "pydefect, finite-size charge corrections, 16 runs: 2 to 5 s each on 4 vCPUs, summing to 49 s.", "Its runs, timed or not, include those on the perfect crystal, and the semilocal search for the defect's structures."]}}